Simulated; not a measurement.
{"formula": "Ba2Sr6Pd", "space_group": "Fm-3m", "property": "Bader charges", "method": {"name": "r²SCAN, with Bader's analysis of the density", "program": "our DFT code", "known_error": "In our tests on over 100 crystals, our DFT code's and VASP's mean charges of an element differed by 0.01 e in the median, and by about 0.3 e at most, in perchlorates, where our DFT code's match a calculation with all the electrons."}, "notes": ["A Bader charge is not an oxidation state: in a salt it's usually smaller, and in an alloy it also counts how the atoms share the space.", "Our own script averages the atoms' charges, and gives any maximum of the density on a bond between two like atoms of a non-metal or metalloid to those atoms.", "Electrons between the atoms, as in an electride, count as an atom's unless the density has a maximum there."], "caution": "The crystal's structure or ground state is in some doubt; see the notes after the results.", "structure": {"cell": {"a": 12.393}, "sites": [["Ba", "8c", 0.25, 0.25, 0.25], ["Sr", "24e", 0.2448, 0, 0], ["Pd", "4a", 0, 0, 0]], "relaxed_in": "r²SCAN", "starting_structure": "a calculated one from the Alexandria database"}, "values": {"mean_charges_e": {"Ba": 0.44, "Sr": 0.3, "Pd": -2.69}, "mean_basin_volumes_Å3": {"Ba": 53.7, "Sr": 51.2, "Pd": 61.1}}, "ground_state": {"method": "r²SCAN", "program": "our DFT code", "energy_above_hull_meV_per_atom": 4, "magnetic_order": "ferromagnetic", "kind_of_order_is_decided_in_this_method": false}, "notes_on_the_results": {"notes": ["The remaining notes are on the crystal's structure and ground state.", "The magnetic order is undecided, since no order with opposed spins was tried. DFT often gives a metal weak moments that the real one lacks, so this one's may not be real."]}, "run_times": {"this_property": ["Our DFT code, r²SCAN single point with Bader charges (9 atoms, 6×6×6 k-mesh, spin-polarised): 2.1 min on 4 vCPUs (AMD EPYC)."]}}